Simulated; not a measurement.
{"formula": "KHgTlSe", "space_group": "F-43m", "property": "spin–orbit splittings at the band edges", "method": {"name": "r²SCAN with spin–orbit coupling", "program": "dft", "known_error": "In our tests on 11 semiconductors with no atom heavier than tellurium, r²SCAN's split-off energies were typically 5% under the measured ones (in Carrier and Wei, arXiv:cond-mat/0403409), while its gaps are usually too narrow, and its spin splittings have had only one test against measurement (Sakano et al., arXiv:1205.3005)."}, "notes": ["The bands, and so the gap, were made self-consistent with spin–orbit coupling, with no atom moved.", "The remaining notes are on the crystal's structure and ground state.", "The gap in r²SCAN+rVV10 is typically 20 to 30% too narrow, by our tests.", "With spin–orbit coupling a gap in r²SCAN+rVV10 is usually too narrow, so it needn't be nearer the real one than the gap without."], "values": {"r²SCAN_gap_without_the_coupling_eV": 1.52, "r²SCAN_gap_with_the_coupling_eV": 1.06, "valence_top_at": "W", "conduction_bottom_at": "W", "valence_spin_splitting_meV": 180, "conduction_spin_splitting_meV": 490}, "structure": {"cell": {"a": 7.734}, "sites": [["K", "4a", 0, 0, 0], ["Hg", "4c", 0.25, 0.25, 0.25], ["Tl", "4b", 0.5, 0.5, 0.5], ["Se", "4d", 0.75, 0.75, 0.75]], "relaxed_in": "r²SCAN+rVV10", "starting_structure": "a calculated one from the Alexandria database"}, "ground_state": {"method": "r²SCAN+rVV10", "program": "dft", "energy_above_hull_meV_per_atom": 60, "magnetic_order": "none"}, "notes_on_the_results": {"notes": ["Without the coupling, neither edge is a threefold level that lies clear of the other bands, so no split-off energy is given.", "Spins at the valence edge: the band's two branches lie 180 meV apart. The edge is a valley away from the k-points at which time reversal makes them meet, so it has no linear coefficient.", "Spins at the conduction edge: the band's two branches lie 490 meV apart. The edge is a valley away from the k-points at which time reversal makes them meet, so it has no linear coefficient."]}, "run_times": {"this_property": ["r²SCAN single point, 2 runs (4 atoms): 5 s (5×5×5 k-mesh) and 6 s (7×7×7 k-mesh) on 4 vCPUs (Intel Xeon).", "r²SCAN single point with band energies, 3 runs (4 atoms, 5×5×5 k-mesh): from 6 s (bands at 14 k-points) to 9 s (bands at 42 k-points) on 4 vCPUs (Intel Xeon), summing to 23 s.", "r²SCAN+SOC single point with band energies (4 atoms, 5×5×5 k-mesh, with a search for the band edges over many further k-points): 7 s on 16 vCPUs (Intel Xeon).", "Together these used 4.1 vCPU-minutes."]}}